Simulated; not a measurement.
{"molecule": "Co(C2Me2)(CO)2(NO)", "what": "How (2-butyne)dicarbonyl(nitrosyl)cobalt ionises, takes up an electron and breaks into ions, in the gas", "formula": "C6H6CoNO3", "ligands": {"C2Me2": "2-butyne", "CO": "carbonyl", "NO": "nitrosyl"}, "about": "Each species is calculated as one molecule in vacuum, in its lowest form found. Molecules are chosen to fill series, and some have never been made.", "series": ["The ions of Co(CO)2(NO)L (L neutral), in the gas", "Ions by the loss of L from Co(CO)2(NO)L (L neutral), in the gas", "Ions by the loss of CO from Co(CO)2(NO)L (L neutral), in the gas", "Ions by the loss of NO from Co(CO)2(NO)L (L neutral), in the gas"], "method": {"program": "PySCF 2.15.1, with density fitting. Our own code converges most of its orbitals, by direct minimisation, moves the atoms, and does some of its sums in a faster order.", "structures": "Relaxed in ωB97X-D3(BJ) and def2-TZVP (def2-SVP on C and H past 12 atoms), with core potentials beyond Kr, and with diffuse s and p functions for an anion. Differences of its forces gave the harmonic vibrations. Hirshfeld's charges and spins rest on spherical, spin-restricted Hartree–Fock atoms in their ground configurations, with fractional fillings.", "search": "A neutral's shapes, conformers and spins were searched with the learned potential OrbMol-v2, and then with DFT. Each ion was relaxed in its likely spins, first in def2-SVP, from the neutral's structure, from forms that the potential proposed and, with up to 8 atoms, from stretched and bent ones. It's the lowest form that any start reached, even if its bonds changed. Other isomers weren't searched for, and may lie lower. Co(C2Me2)(CO)(NO)⁻ also started from a form that a separate search had found.", "energies": "Differences of single points on those structures, with all electrons and scalar relativity (X2C), in x2c-TZVPPall with diffuse s, p and d functions (on H, x2c-TZVPall with a diffuse s). Each electronic state is the lowest found in ωB97X-D3(BJ), and the other methods start from it. Open shells are unrestricted, and so is a singlet where that was found to lower it. The main method is ωB97M-V, whose VV10 term is added after convergence, and B2GP-PLYP is a double hybrid. Each species has the spin that is lowest in ωB97M-V, unless all three other functionals put another lower. PBE0, and r²SCAN more so, tend to spread a hole or an extra electron too widely, which makes such ions too stable. An anion counts only if it holds its electron, in ωB97M-V and at its own structure, since the energy of one that doesn't depends on the basis.", "shared_terms": "Every method's value includes the same spin–orbit shift, from two-component X2C with Boettger's screening, in a split-valence basis, with 30% exact and 70% non-collinear Slater exchange, whose spin part is scaled where a transition metal's spin would otherwise change. In tests that scaling itself lowered a state by up to 0.14 eV (2% of an ionisation energy), and which states had it isn't recorded. The shift can also miss much of a degenerate level's lowering, which matters most in small radicals of heavy metals. Adiabatic values and thresholds are for 0 K, with the same unscaled zero-point energies. Vertical ones have none. An affinity is positive where the anion lies below the neutral.", "neutrals_whose_search_was_refined_in_PBE0-D3(BJ)_in_dft": ["Co(C2Me2)(CO)2(NO)", "Co(CO)2(NO)", "MeC≡CMe", "Co(C2Me2)(CO)(NO)", "CO", "NO"]}, "checks_against_measurements": ["On 24 measured vertical ionisation energies of transition metals' compounds (d⁰ and d¹⁰ halides and oxides, metallocenes and two carbonyls), ωB97M-V is off by a mean of 0.22 eV (2.3%), which passes the limit of 5% that was set beforehand, as do its trends. It had no case like this one, so this counts as unchecked.", "On 23 measured adiabatic ionisation energies of transition metals' compounds (small oxides, carbonyls, Cp compounds and three monofluorides), ωB97M-V is off by a mean of 0.22 eV (2.9%), which passes the limit of 5% that was set beforehand, as do its trends. It had no case like this one, so this counts as unchecked.", "On 36 measured adiabatic electron affinities of transition metals' compounds (mostly oxides and carbonyls, with only two halides), ωB97M-V is off by a mean of 0.20 eV (9.8%), which passes the limit of 12% that was set beforehand, as do its trends. It had no case like this one, so this counts as unchecked.", "On 14 measured vertical detachment energies (two thirds of them of metal halides' closed-shell anions), ωB97M-V is off by a mean of 0.13 eV (2.7%), but that is too few to judge. It gave no value for 1 more. Its mean signed error is -2.0%, and its largest is 0.22 eV. Its differences between related molecules are 17% off, and 5 of the 5 that are clearly not zero have the right sign. The other methods' mean errors are PBE0-D3(BJ) 11.1% on 14, r²SCAN-D4 15.0% on 14, B2GP-PLYP-D3(BJ) 5.4% on 14, CCSD(T) 1.2% on 14.", "On 16 measured thresholds of dissociative ionisation (of halomethanes, three hydrides and three carbonyls), ωB97M-V is off by a mean of 0.25 eV (2.1%), which passes the limit of 3% that was set beforehand, as do its trends. It had no case like this one, so this counts as unchecked.", "Vertical affinities and the other thresholds have no check of their own."], "check_of_the_search": "120 of these molecules, of up to 25 atoms, were drawn at random and calculated again from other starts, with twice the search. Of 63 main-group ones, 59 kept their ionisation energies and adiabatic affinity within 0.05 eV (about 0.5% of an ionisation energy), and in 1 a value changed by over 0.2 eV or only one search found the ion. Of 57 with a transition metal, 54 kept their ionisation energies and adiabatic affinity within 0.05 eV (about 0.5% of an ionisation energy), and in none a value changed by over 0.2 eV or only one search found the ion.", "check_in_a_second_code": "Psi4 1.11 repeated ωB97M-V's single points for 56 small molecules drawn at random, from its own first guess and with no search for the electronic state. Of 99 adiabatic ionisation energies and affinities, 88 agree within 0.02 eV (about 0.2% of an ionisation energy, or 1% of an affinity), and 9 differ by over 0.1 eV. In 8 of those Psi4's total energies are the higher, as they would be if it stopped in a higher state. The median difference is 0.3 meV. ", "doubts": ["Some of these results are doubtful; see the notes after them."], "ionisation": {"vertical_ionisation_energy": {"eV": {"ωB97M-V": 7.3, "PBE0-D3(BJ)": 7.36, "r²SCAN-D4": 7.6, "B2GP-PLYP-D3(BJ)": 8.13}, "agreement": "They agree on its sign, and span 0.83 eV (11% of ωB97M-V's).", "of_which_eV": {"spin–orbit": 0.0}}, "adiabatic_ionisation_energy": {"eV": {"ωB97M-V": 6.57, "PBE0-D3(BJ)": 6.82, "r²SCAN-D4": 7.37, "B2GP-PLYP-D3(BJ)": 7.14}, "agreement": "They agree on its sign, and span 0.80 eV (12% of ωB97M-V's).", "of_which_eV": {"zero-point": -0.03, "spin–orbit": 0.0}}, "the_ion's_relaxation_from_the_neutral's_structure_in_ωB97M-V_eV": -0.7, "the_orbital_that_is_emptied_in_ωB97M-V": {"percent_on": {"Co 3d": 60, "C 2p": 12, "N 2p": 11, "O 2p": 11}, "rms_radius_Å": 1.6, "note": "One of the two states is a broken-symmetry singlet, which can make this orbital too local.", "without_that_electron_it_is_a": "doublet"}}, "attachment": {"vertical_electron_affinity": {"eV": {"ωB97M-V": 0.11, "PBE0-D3(BJ)": 0.27, "r²SCAN-D4": 0.39, "B2GP-PLYP-D3(BJ)": -0.62}, "agreement": "They disagree on its sign, and span 1.01 eV (918% of ωB97M-V's).", "of_which_eV": {"spin–orbit": 0.0}}, "adiabatic_electron_affinity": {"eV": {"ωB97M-V": 0.89, "PBE0-D3(BJ)": 0.95, "r²SCAN-D4": 0.94, "B2GP-PLYP-D3(BJ)": 1.05}, "agreement": "They agree on its sign, and span 0.16 eV (18% of ωB97M-V's).", "of_which_eV": {"zero-point": 0.05, "spin–orbit": 0.0}}, "anion's_vertical_detachment_energy": {"eV": {"ωB97M-V": 1.45, "PBE0-D3(BJ)": 1.52, "r²SCAN-D4": 1.58, "B2GP-PLYP-D3(BJ)": 2.19}, "agreement": "They agree on its sign, and span 0.74 eV (51% of ωB97M-V's).", "of_which_eV": {"spin–orbit": 0.0}}, "the_ion's_relaxation_from_the_neutral's_structure_in_ωB97M-V_eV": -0.73, "the_extra_electron's_orbital_in_the_relaxed_anion_in_ωB97M-V": {"percent_on": {"N 2p": 55, "O 2p": 30, "Co 3d": 10}, "rms_radius_Å": 1.4, "note": "One of the two states is a broken-symmetry singlet, which can make this orbital too local.", "without_that_electron_it_is_a": "singlet"}}, "breaking": {"a_threshold_is": "The least energy that an electron has to bring, for two parts at rest in their lowest forms. An ion can appear later than that, since no barrier or rate of breaking is calculated, and attachment happens only at the molecule's resonances, which aren't calculated either. A negative threshold means that the step gives out energy. To break a bond into neutrals or an ion pair, an electron usually has to excite the molecule first, which can take several eV more than the energy given. Only the breaks that are listed were calculated, and another, such as one within a ligand or the loss of H2 or HX, may need less.", "breaks": [{"parts": [{"species": "Co(CO)2(NO)", "name": "dicarbonyl(nitrosyl)cobalt", "spins": {"Co(CO)2(NO)": "singlet", "Co(CO)2(NO)⁺": "doublet", "Co(CO)2(NO)⁻": "doublet"}, "in_ωB97M-V_eV": {"adiabatic ionisation energy": 7.26, "adiabatic electron affinity": 1.56}}, {"species": "MeC≡CMe", "name": "2-butyne", "spins": {"MeC≡CMe": "singlet", "MeC≡CMe⁺": "doublet"}, "in_ωB97M-V_eV": {"adiabatic ionisation energy": 9.22}, "notes": ["No form of MeC≡CMe⁻ was found that holds its electron and lies less than 1 eV above MeC≡CMe, in ωB97X-D3(BJ) and without zero-point energy."]}], "thresholds": [{"bond dissociation energy at 0 K": "Co(C2Me2)(CO)2(NO) → Co(CO)2(NO) + MeC≡CMe", "eV": {"ωB97M-V": 0.82, "PBE0-D3(BJ)": 0.94, "r²SCAN-D4": 1.26, "B2GP-PLYP-D3(BJ)": 1.15}, "agreement": "They agree on its sign, and span 0.44 eV (54% of ωB97M-V's).", "of_which_eV": {"zero-point": -0.05, "spin–orbit": 0.0}}, {"dissociative ionisation": "e⁻ + Co(C2Me2)(CO)2(NO) → Co(CO)2(NO)⁺ + MeC≡CMe + 2 e⁻", "eV": {"ωB97M-V": 8.09, "PBE0-D3(BJ)": 8.51, "r²SCAN-D4": 9.36, "B2GP-PLYP-D3(BJ)": 8.44}, "agreement": "They agree on its sign, and span 1.27 eV (16% of ωB97M-V's).", "of_which_eV": {"zero-point": -0.07, "spin–orbit": 0.0}, "dissociation_energy_of_Co(C2Me2)(CO)2(NO)⁺_into_these_in_ωB97M-V_eV": 1.52}, {"dissociative ionisation": "e⁻ + Co(C2Me2)(CO)2(NO) → Co(CO)2(NO) + MeC≡CMe⁺ + 2 e⁻", "eV": {"ωB97M-V": 10.05, "PBE0-D3(BJ)": 10.05, "r²SCAN-D4": 10.25, "B2GP-PLYP-D3(BJ)": 10.5}, "agreement": "They agree on its sign, and span 0.45 eV (4% of ωB97M-V's).", "of_which_eV": {"zero-point": -0.16, "spin–orbit": 0.0}, "dissociation_energy_of_Co(C2Me2)(CO)2(NO)⁺_into_these_in_ωB97M-V_eV": 3.48}, {"dissociative attachment": "e⁻ + Co(C2Me2)(CO)2(NO) → Co(CO)2(NO)⁻ + MeC≡CMe", "eV": {"ωB97M-V": -0.73, "PBE0-D3(BJ)": -0.83, "r²SCAN-D4": -0.78, "B2GP-PLYP-D3(BJ)": -0.53}, "agreement": "They agree on its sign, and span 0.30 eV (41% of ωB97M-V's).", "of_which_eV": {"zero-point": -0.06, "spin–orbit": 0.0}, "dissociation_energy_of_Co(C2Me2)(CO)2(NO)⁻_into_these_in_ωB97M-V_eV": 0.16}, {"ion pair": "e⁻ + Co(C2Me2)(CO)2(NO) → Co(CO)2(NO)⁻ + MeC≡CMe⁺ + e⁻", "eV": {"ωB97M-V": 8.49, "PBE0-D3(BJ)": 8.29, "r²SCAN-D4": 8.2, "B2GP-PLYP-D3(BJ)": 8.83}, "agreement": "They agree on its sign, and span 0.63 eV (7% of ωB97M-V's).", "of_which_eV": {"zero-point": -0.17, "spin–orbit": 0.0}}]}, {"parts": [{"species": "Co(C2Me2)(CO)(NO)", "name": "(2-butyne)(carbonyl)(nitrosyl)cobalt", "spins": {"Co(C2Me2)(CO)(NO)": "singlet", "Co(C2Me2)(CO)(NO)⁺": "doublet", "Co(C2Me2)(CO)(NO)⁻": "doublet"}, "in_ωB97M-V_eV": {"adiabatic ionisation energy": 6.89, "adiabatic electron affinity": 0.85}}, {"species": "CO", "name": "carbon monoxide", "spins": {"CO": "singlet", "CO⁺": "doublet"}, "in_ωB97M-V_eV": {"adiabatic ionisation energy": 14.21}, "notes": ["No form of CO⁻ was found that holds its electron and lies less than 1 eV above CO, in ωB97X-D3(BJ) and without zero-point energy."]}], "thresholds": [{"bond dissociation energy at 0 K": "Co(C2Me2)(CO)2(NO) → Co(C2Me2)(CO)(NO) + CO", "eV": {"ωB97M-V": 0.51, "PBE0-D3(BJ)": 0.67, "r²SCAN-D4": 0.97, "B2GP-PLYP-D3(BJ)": 0.97}, "agreement": "They agree on its sign, and span 0.46 eV (90% of ωB97M-V's).", "of_which_eV": {"zero-point": -0.06, "spin–orbit": 0.0}}, {"dissociative ionisation": "e⁻ + Co(C2Me2)(CO)2(NO) → Co(C2Me2)(CO)(NO)⁺ + CO + 2 e⁻", "eV": {"ωB97M-V": 7.4, "PBE0-D3(BJ)": 7.8, "r²SCAN-D4": 8.65, "B2GP-PLYP-D3(BJ)": 8.18}, "agreement": "They agree on its sign, and span 1.25 eV (17% of ωB97M-V's).", "of_which_eV": {"zero-point": -0.13, "spin–orbit": 0.0}, "dissociation_energy_of_Co(C2Me2)(CO)2(NO)⁺_into_these_in_ωB97M-V_eV": 0.83}, {"dissociative ionisation": "e⁻ + Co(C2Me2)(CO)2(NO) → Co(C2Me2)(CO)(NO) + CO⁺ + 2 e⁻", "eV": {"ωB97M-V": 14.72, "PBE0-D3(BJ)": 14.64, "r²SCAN-D4": 14.8, "B2GP-PLYP-D3(BJ)": 15.0}, "agreement": "They agree on its sign, and span 0.36 eV (2% of ωB97M-V's).", "of_which_eV": {"zero-point": -0.06, "spin–orbit": 0.0}, "dissociation_energy_of_Co(C2Me2)(CO)2(NO)⁺_into_these_in_ωB97M-V_eV": 8.15}, {"dissociative attachment": "e⁻ + Co(C2Me2)(CO)2(NO) → Co(C2Me2)(CO)(NO)⁻ + CO", "eV": {"ωB97M-V": -0.35, "PBE0-D3(BJ)": -0.17, "r²SCAN-D4": 0.2, "B2GP-PLYP-D3(BJ)": 0.84}, "agreement": "They disagree on its sign, and span 1.19 eV (340% of ωB97M-V's).", "of_which_eV": {"zero-point": -0.12, "spin–orbit": 0.0}, "dissociation_energy_of_Co(C2Me2)(CO)2(NO)⁻_into_these_in_ωB97M-V_eV": 0.55}, {"ion pair": "e⁻ + Co(C2Me2)(CO)2(NO) → Co(C2Me2)(CO)(NO)⁻ + CO⁺ + e⁻", "eV": {"ωB97M-V": 13.87, "PBE0-D3(BJ)": 13.81, "r²SCAN-D4": 14.03, "B2GP-PLYP-D3(BJ)": 14.87}, "agreement": "They agree on its sign, and span 1.06 eV (8% of ωB97M-V's).", "of_which_eV": {"zero-point": -0.11, "spin–orbit": 0.0}}]}, {"parts": [{"species": "Co(C2Me2)(CO)2", "name": "(2-butyne)dicarbonylcobalt", "spins": {"Co(C2Me2)(CO)2": "doublet", "Co(C2Me2)(CO)2⁺": "triplet", "Co(C2Me2)(CO)2⁻": "singlet"}, "in_ωB97M-V_eV": {"adiabatic ionisation energy": 6.51, "adiabatic electron affinity": 1.21}}, {"species": "NO", "name": "nitric oxide", "spins": {"NO": "doublet", "NO⁺": "singlet", "NO⁻": "triplet"}, "in_ωB97M-V_eV": {"adiabatic ionisation energy": 9.35, "adiabatic electron affinity": 0.11}}], "thresholds": [{"bond dissociation energy at 0 K": "Co(C2Me2)(CO)2(NO) → Co(C2Me2)(CO)2 + NO", "eV": {"ωB97M-V": 0.83, "PBE0-D3(BJ)": 1.02, "r²SCAN-D4": 1.69, "B2GP-PLYP-D3(BJ)": 0.57}, "agreement": "They agree on its sign, and span 1.12 eV (135% of ωB97M-V's).", "of_which_eV": {"zero-point": -0.07, "spin–orbit": -0.01}}, {"dissociative ionisation": "e⁻ + Co(C2Me2)(CO)2(NO) → Co(C2Me2)(CO)2⁺ + NO + 2 e⁻", "eV": {"ωB97M-V": 7.34, "PBE0-D3(BJ)": 7.82, "r²SCAN-D4": 9.0, "B2GP-PLYP-D3(BJ)": 7.65}, "agreement": "They agree on its sign, and span 1.66 eV (23% of ωB97M-V's).", "of_which_eV": {"zero-point": -0.12, "spin–orbit": -0.01}, "dissociation_energy_of_Co(C2Me2)(CO)2(NO)⁺_into_these_in_ωB97M-V_eV": 0.77}, {"dissociative ionisation": "e⁻ + Co(C2Me2)(CO)2(NO) → Co(C2Me2)(CO)2 + NO⁺ + 2 e⁻", "eV": {"ωB97M-V": 10.18, "PBE0-D3(BJ)": 10.6, "r²SCAN-D4": 11.28, "B2GP-PLYP-D3(BJ)": 9.91}, "agreement": "They agree on its sign, and span 1.37 eV (13% of ωB97M-V's).", "of_which_eV": {"zero-point": -0.03, "spin–orbit": 0.0}, "dissociation_energy_of_Co(C2Me2)(CO)2(NO)⁺_into_these_in_ωB97M-V_eV": 3.61}, {"dissociative attachment": "e⁻ + Co(C2Me2)(CO)2(NO) → Co(C2Me2)(CO)2⁻ + NO", "eV": {"ωB97M-V": -0.38, "PBE0-D3(BJ)": -0.33, "r²SCAN-D4": -0.1, "B2GP-PLYP-D3(BJ)": -3.1}, "agreement": "They agree on its sign, and span 3.00 eV (789% of ωB97M-V's).", "of_which_eV": {"zero-point": -0.07, "spin–orbit": 0.0}, "dissociation_energy_of_Co(C2Me2)(CO)2(NO)⁻_into_these_in_ωB97M-V_eV": 0.51}, {"dissociative attachment": "e⁻ + Co(C2Me2)(CO)2(NO) → Co(C2Me2)(CO)2 + NO⁻", "eV": {"ωB97M-V": 0.72, "PBE0-D3(BJ)": 0.82, "r²SCAN-D4": 1.39, "B2GP-PLYP-D3(BJ)": 0.51}, "agreement": "They agree on its sign, and span 0.88 eV (122% of ωB97M-V's).", "of_which_eV": {"zero-point": -0.1, "spin–orbit": 0.0}, "dissociation_energy_of_Co(C2Me2)(CO)2(NO)⁻_into_these_in_ωB97M-V_eV": 1.62}, {"ion pair": "e⁻ + Co(C2Me2)(CO)2(NO) → Co(C2Me2)(CO)2⁺ + NO⁻ + e⁻", "eV": {"ωB97M-V": 7.23, "PBE0-D3(BJ)": 7.62, "r²SCAN-D4": 8.71, "B2GP-PLYP-D3(BJ)": 7.59}, "agreement": "They agree on its sign, and span 1.48 eV (20% of ωB97M-V's).", "of_which_eV": {"zero-point": -0.16, "spin–orbit": 0.0}}]}], "notes": ["In ωB97M-V the lowest dissociative ionisation here is e⁻ + Co(C2Me2)(CO)2(NO) → Co(C2Me2)(CO)2⁺ + NO + 2 e⁻, at 7.34 eV. Another is lower in PBE0-D3(BJ) and r²SCAN-D4.", "In ωB97M-V the lowest dissociative attachment here is e⁻ + Co(C2Me2)(CO)2(NO) → Co(CO)2(NO)⁻ + MeC≡CMe, at -0.73 eV. Another is lower in B2GP-PLYP-D3(BJ)."]}, "structures": [{"species": "Co(C2Me2)(CO)2(NO)", "spin": "singlet", "⟨S²⟩_in_ωB97M-V": 0.96, "in_ωB97X-D3(BJ)": {"parts": [{"part": "Co", "count": 1, "Hirshfeld_charge_e": 0.03, "Hirshfeld_spin": -1.17}, {"part": "C2Me2", "count": 1, "distances_Å": {"Co–C": [2.177, 2.191]}, "Hirshfeld_charge_e": 0.13, "Hirshfeld_spin": 0.0}, {"part": "CO", "count": 2, "distances_Å": {"Co–C": 1.829}, "Hirshfeld_charge_e": 0.0, "Hirshfeld_spin": 0.03}, {"part": "NO", "count": 1, "distances_Å": {"Co–N": 1.712}, "Hirshfeld_charge_e": -0.16, "Hirshfeld_spin": 1.1}], "angles_degrees": {"C–Co–C": [102], "C–Co–C2Me2": [105, 106], "C–Co–N": [114], "C2Me2–Co–N": [115]}, "zero_point_energy_eV": 2.992, "atoms_Å": "Co 0.000 0.000 0.000; C 1.302 -1.807 -2.279; C 1.480 -0.575 -1.490; C 1.904 0.463 -0.979; C 2.717 1.632 -0.596; H 0.439 -1.718 -2.956; H 1.127 -2.669 -1.619; H 2.202 -2.002 -2.884; H 2.205 2.570 -0.858; H 2.903 1.639 0.489; H 3.686 1.605 -1.118; C -1.402 -0.457 -1.082; O -2.302 -0.750 -1.717; C -0.331 1.765 0.329; O -0.566 2.856 0.566; N 0.118 -0.962 1.411; O -0.060 -1.543 2.409"}}, {"species": "Co(C2Me2)(CO)2(NO)⁺", "spin": "doublet", "⟨S²⟩_in_ωB97M-V": 1.52, "starts_relaxed": {"by the learned potential": 26, "by DFT": 3}, "in_ωB97X-D3(BJ)": {"parts": [{"part": "Co", "count": 1, "Hirshfeld_charge_e": 0.17, "Hirshfeld_spin": 1.75}, {"part": "C2Me2", "count": 1, "distances_Å": {"Co–C": [2.122, 2.202]}, "Hirshfeld_charge_e": 0.33, "Hirshfeld_spin": 0.07}, {"part": "CO", "count": 1, "distances_Å": {"Co–C": 2.0}, "Hirshfeld_charge_e": 0.19, "Hirshfeld_spin": 0.02}, {"part": "CO", "count": 1, "distances_Å": {"Co–C": 1.943}, "Hirshfeld_charge_e": 0.17, "Hirshfeld_spin": 0.0}, {"part": "NO", "count": 1, "distances_Å": {"Co–N": 1.8}, "Hirshfeld_charge_e": 0.14, "Hirshfeld_spin": -0.83}], "angles_degrees": {"C–Co–C": [98], "C–Co–C2Me2": [107, 112], "C–Co–N": [101, 108], "C2Me2–Co–N": [128]}, "zero_point_energy_eV": 2.962, "atoms_Å": "Co 0.000 0.000 0.000; C 2.093 -1.467 -1.695; C 1.804 -0.141 -1.109; C 1.794 1.037 -0.744; C 2.091 2.459 -0.490; H 1.266 -1.815 -2.330; H 2.275 -2.215 -0.910; H 2.997 -1.386 -2.317; H 1.286 3.110 -0.860; H 2.242 2.649 0.583; H 3.019 2.722 -1.020; C -1.532 0.090 -1.284; O -2.344 0.187 -2.053; C -0.465 1.546 1.082; O -0.738 2.422 1.732; N -0.420 -1.475 0.942; O -0.783 -2.080 1.831"}}, {"species": "Co(C2Me2)(CO)2(NO)⁻", "spin": "doublet", "⟨S²⟩_in_ωB97M-V": 1.54, "starts_relaxed": {"by the learned potential": 26, "by DFT": 2}, "in_ωB97X-D3(BJ)": {"parts": [{"part": "Co", "count": 1, "Hirshfeld_charge_e": -0.01, "Hirshfeld_spin": -0.79}, {"part": "C2Me2", "count": 1, "distances_Å": {"Co–C": [1.922, 1.922]}, "Hirshfeld_charge_e": -0.25, "Hirshfeld_spin": 0.01}, {"part": "CO", "count": 2, "distances_Å": {"Co–C": 1.782}, "Hirshfeld_charge_e": -0.12, "Hirshfeld_spin": 0.06}, {"part": "NO", "count": 1, "distances_Å": {"Co–N": 2.069}, "Hirshfeld_charge_e": -0.5, "Hirshfeld_spin": 1.66}], "angles_degrees": {"C–Co–C": [110], "C–Co–C2Me2": [121], "C–Co–N": [94], "C2Me2–Co–N": [109]}, "zero_point_energy_eV": 2.939, "atoms_Å": "Co 0.000 0.000 0.000; C 2.023 -2.494 0.155; C 0.740 -1.753 0.273; C -0.497 -1.753 0.614; C -1.659 -2.497 1.165; H 2.779 -2.048 0.823; H 2.425 -2.426 -0.869; H 1.919 -3.563 0.417; H -1.975 -2.051 2.122; H -2.525 -2.435 0.485; H -1.433 -3.565 1.340; C 1.228 0.767 -1.038; O 2.031 1.206 -1.740; C -1.585 0.778 -0.239; O -2.633 1.227 -0.411; N 0.472 1.142 1.659; O 0.483 2.368 1.703"}}], "notes_on_the_results": {"doubts": ["ωB97M-V lies 0.40 eV outside the other functionals' range for e⁻ + Co(C2Me2)(CO)2(NO) → Co(C2Me2)(CO)(NO)⁺ + CO + 2 e⁻ (and over 0.3 eV for 3 more thresholds), so the main value is unsure. In smaller compounds of transition metals where it did so, CCSD(T) usually lay towards the others.", "The double hybrid lies 2.72 eV outside the other functionals' range for e⁻ + Co(C2Me2)(CO)2(NO) → Co(C2Me2)(CO)2⁻ + NO (and over 0.6 eV for the anion's vertical detachment energy, the vertical electron affinity and 2 more thresholds). Either side may be wrong, as where one determinant describes a species badly.", "In ωB97M-V, Co(C2Me2)(CO)2(NO) is a mixture of spins (⟨S²⟩ is 0.96, against 0.00 for a pure singlet), and no energy is corrected for that.", "In ωB97M-V, Co(C2Me2)(CO)2(NO)⁺ is a mixture of spins (⟨S²⟩ is 1.52, against 0.75 for a pure doublet), and no energy is corrected for that.", "In ωB97M-V, Co(C2Me2)(CO)2(NO)⁻ is a mixture of spins (⟨S²⟩ is 1.54, against 0.75 for a pure doublet), and no energy is corrected for that.", "In ωB97M-V, Co(CO)2(NO) is a mixture of spins (⟨S²⟩ is 1.17, against 0.00 for a pure singlet), and no energy is corrected for that.", "In ωB97M-V, Co(CO)2(NO)⁺ is a mixture of spins (⟨S²⟩ is 1.47, against 0.75 for a pure doublet), and no energy is corrected for that.", "In ωB97M-V, Co(CO)2(NO)⁻ is a mixture of spins (⟨S²⟩ is 1.39, against 0.75 for a pure doublet), and no energy is corrected for that.", "In ωB97M-V, Co(C2Me2)(CO)(NO) is a mixture of spins (⟨S²⟩ is 0.96, against 0.00 for a pure singlet), and no energy is corrected for that.", "In ωB97M-V, Co(C2Me2)(CO)(NO)⁺ is a mixture of spins (⟨S²⟩ is 1.62, against 0.75 for a pure doublet), and no energy is corrected for that.", "In ωB97M-V, Co(C2Me2)(CO)(NO)⁻ is a mixture of spins (⟨S²⟩ is 1.59, against 0.75 for a pure doublet), and no energy is corrected for that.", "In the reference determinant of B2GP-PLYP-D3(BJ), Co(C2Me2)(CO)2 is a mixture of spins (⟨S²⟩ is 1.14, against 0.75 for a pure doublet), which makes B2GP-PLYP-D3(BJ) less sure.", "In ωB97M-V, Co(C2Me2)(CO)2(NO)⁺ at the neutral's structure is a mixture of spins (⟨S²⟩ is 1.41, against 0.75 for a pure doublet), and no energy is corrected for that.", "In B2GP-PLYP-D3(BJ), Co(C2Me2)(CO)2(NO)⁺ at the neutral's structure slid away from the electronic state that it started in.", "In the reference determinant of B2GP-PLYP-D3(BJ), Co(C2Me2)(CO)2(NO)⁻ at the neutral's structure is a mixture of spins (⟨S²⟩ is 2.50, against 0.75 for a pure doublet), which makes B2GP-PLYP-D3(BJ) less sure.", "In ωB97M-V, Co(C2Me2)(CO)2(NO) at the anion's structure is a mixture of spins (⟨S²⟩ is 0.86, against 0.00 for a pure singlet), and no energy is corrected for that.", "In B2GP-PLYP-D3(BJ), Co(C2Me2)(CO)2(NO) at the anion's structure slid away from the electronic state that it started in."]}, "run_times": ["ωB97X-D3(BJ) relaxations of a neutral species, with its vibrations, and its single points in four functionals and with spin–orbit coupling, and its ions at that structure, its Hartree–Fock orbitals and its dipole in small fields, in PySCF, 4 runs (7 to 17 atoms): 1,044 to 4,186 s each on 8 vCPUs (AMD EPYC, Intel Xeon).", "search over the ions' shapes, conformers and spins, with the learned potential OrbMol-v2, 5 runs (7 to 17 atoms): 20 to 124 s each on 4 vCPUs (AMD EPYC).", "ωB97X-D3(BJ) relaxations of a cation, with its vibrations, and its single points in four functionals and with spin–orbit coupling, in PySCF, 4 runs (7 to 17 atoms): 1,093 to 3,189 s each on 8 vCPUs (AMD EPYC).", "ωB97X-D3(BJ) relaxations of an anion, with its vibrations, and its single points in four functionals and with spin–orbit coupling, in PySCF, 4 runs (7 to 17 atoms): 1,281 to 3,497 s each on 8 vCPUs (AMD EPYC).", "ωB97X-D3(BJ) relaxations of a neutral species, with its vibrations, and its single points in four functionals and with spin–orbit coupling, and its ions at that structure, its Hartree–Fock orbitals and its dipole in small fields, in PySCF, 3 runs (2 to 10 atoms): 21 to 196 s each on 4 vCPUs (AMD EPYC).", "ωB97X-D3(BJ) relaxations of a cation, with its vibrations, and its single points in four functionals and with spin–orbit coupling, in PySCF, 3 runs (2 to 10 atoms): 20 to 349 s each on 4 vCPUs (AMD EPYC).", "ωB97X-D3(BJ) relaxations of an anion, in PySCF, 2 runs (2 to 10 atoms): 14 to 78 s each on 4 vCPUs (AMD EPYC).", "search over shapes, conformers and spins, with the learned potential OrbMol-v2 (15 atoms): 37 s on 4 vCPUs (AMD EPYC).", "ωB97X-D3(BJ) relaxations of an anion, with its vibrations, and its single points in four functionals and with spin–orbit coupling, in PySCF (2 atoms): 55 s on 4 vCPUs (AMD EPYC).", "a repeat of two charges' ωB97M-V single points, for the orbital between them, in PySCF, 3 runs (17 atoms): 376 to 1,088 s each on 8 vCPUs (AMD EPYC)."]}